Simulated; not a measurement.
{"material": "amorphous SiO₂/largely crystalline HfO₂ with an oxide layer of 50% Lu and 50% Y", "family": "dipole layers between amorphous silica and largely crystalline hafnia", "design": {"dopant": "Lu", "codopant": "Y", "share": 50}, "added_cations_1e14_per_cm2": {"Lu": 3.63, "Y": 3.63}, "method": "Learned potentials made this structure. NEP89 quenched the two films, and PET-MAD relaxed them, and then, with every mass set to 25 u, melted the middle of the stack at 5000 K, held it at 3200 K for 4.5 ps, cooled it to 1400 K in 9 ps and then to 100 K, and relaxed it. r²SCAN at 500 eV (PAW, Γ point, dipole correction) then relaxed it for up to 12 steps, towards 0.12 eV/Å. Atoms tagged 0 stayed where the potentials put them, and those tagged 2 moved as one body. The undoped stacks' and crystalline oxides' values were calculated beforehand in the DFT code, with the same PAW files. A threshold shift is the vacuum step of a blank, which is the same stack with a layer of HfO₂, less this stack's.", "check_against_measurements": "This method missed its check: for six elements, differences between mean shifts were 0.32 V off, where 0.25 was allowed and predicting no change gives 0.44. That supports a large change's direction, and not its size. The other quantities are unchecked. No measured shift was compared for Lu. Measured with Y alone, in other stacks: −0.14 V for 0.1 nm of its oxide, and −0.22 V for 0.7 nm (Zheng et al., IEEE Transactions on Electron Devices, 2022).", "limits": "There is no silicon channel, gate metal or fixed charge, and the layer was put at the interface by hand. The potentials have no explicit long-range electrostatics. PET-MAD's energies favour large dipoles more than r²SCAN's do, so it probably exaggerates differences between layers. The slab's free faces can set its gap. The melt's height is fixed by an assumed volume for each oxide, which the added thickness mostly repeats.", "note": "This is one small glass. Its step scatters from glass to glass by 0.6 to 1.2 V, depending on the layer, so only the mean of many is a prediction. A state's shares are as the DFT code divides it among the atoms, and another division would give other shares.", "zero_of_the_shifts": "The blank only adds HfO₂ to HfO₂, which should shift nothing, yet its vacuum step lies 0.26 ± 0.05 V from that of the stack with no layer, for an unknown cause. So the zero of these shifts is unsure by about that much, and those from the blank were mostly more negative than the measured ones.", "threshold_shift_of_all_cells_V": {"mean": -0.373, "standard_error": 0.077, "cells": 128, "mean_from_the_stack_with_no_layer": -0.108}, "r2SCAN": {"vacuum_step_hafnia_less_silica_eV": -1.095, "slab_gap_eV": 4.248, "highest_filled_state_shares": {"Si": 0.0, "O": 0.94, "Hf": 0.04, "Lu": 0.01, "Y": 0.0}, "lowest_empty_state_shares": {"Si": 0.01, "O": 0.4, "Hf": 0.6, "Lu": 0.0, "Y": 0.0}, "threshold_shift_V": -0.818, "largest_force_left_eV_per_angstrom": 0.91, "dopants": {"Lu": {"effective_coordination_number": 5.18, "oxygen_bond_angstrom": 2.21, "share_of_its_oxygens_on_Si": 0.71, "share_of_its_oxygens_on_Hf": 0.38}, "Y": {"effective_coordination_number": 5.05, "oxygen_bond_angstrom": 2.277, "share_of_its_oxygens_on_Si": 0.48, "share_of_its_oxygens_on_Hf": 0.7}}, "Si_O_Si_bridges": 37, "oxygens_on_one_Si": 23, "O_O_bonds": 0}, "structure_from_the_learned_potentials": {"cell_angstrom": [10.5, 10.5, 29.0], "elements": "Si Si O O O O Si Si O Si Si Si O O Si O O O O O Si Si Si O Si Si O O Si Si O Si O O O O O Si Si O O O O O O O O O O O Si O Si O O O Si O O O Si O O O O O O O O Si Si O O O O O O O O Hf Hf O Hf Hf O O Hf O O Hf Hf O O O Hf O O O O O O O Hf O O Hf Hf Hf Hf O O Hf Hf O O O Hf Hf O O O O O O Hf O O Hf Hf O O O O Hf O O Hf O O O Hf O Hf O Lu Y O O Lu O O O O Y O Y O Lu Lu Y O O O O", "tags": "01010001011101111101010101100000111011110001101110110101101000011001101012222211222222211221121212121111111222211221222111212212121221111122111111111111111111111111", "positions_angstrom": [[0.085, 1.847, 6.187], [0.81, 7.899, 9.214], [5.733, 1.923, 8.85], [2.896, 4.287, 11.94], [9.48, 2.924, 5.556], [9.494, 8.159, 6.127], [8.336, 3.964, 6.183], [1.202, 8.522, 20.303], [6.788, 7.422, 5.898], [3.02, 2.767, 11.371], [6.888, 1.188, 9.699], [2.534, 8.141, 16.378], [6.843, 3.628, 5.608], [8.014, 3.832, 12.463], [8.189, 5.09, 13.53], [4.47, 0.835, 15.024], [8.517, 5.796, 10.244], [1.133, 0.422, 13.634], [8.656, 5.58, 6.079], [9.408, 9.053, 13.431], [0.212, 9.227, 6.478], [10.065, 5.286, 10.068], [4.4, 2.756, 8.455], [0.338, 5.534, 11.462], [8.275, 7.118, 6.559], [8.288, 7.337, 9.765], [6.687, 9.64, 16.486], [4.267, 8.167, 5.116], [3.259, 9.254, 5.866], [3.869, 7.798, 8.234], [1.657, 8.867, 5.755], [5.261, 3.991, 5.869], [8.568, 8.035, 15.507], [9.628, 8.192, 10.138], [1.449, 8.14, 10.764], [4.216, 2.88, 5.244], [7.055, 7.886, 10.647], [5.823, 8.917, 10.405], [0.577, 1.641, 12.696], [3.599, 3.016, 9.847], [1.594, 2.156, 5.638], [10.28, 0.24, 5.991], [2.362, 7.375, 8.662], [4.731, 7.999, 9.588], [2.952, 9.185, 17.593], [8.092, 7.309, 8.179], [8.39, 1.544, 9.232], [5.099, 9.523, 11.679], [6.632, 8.708, 13.791], [3.715, 9.208, 7.437], [7.377, 8.196, 16.657], [9.513, 4.91, 14.396], [5.203, 6.975, 5.795], [6.917, 1.644, 11.291], [8.313, 3.641, 7.764], [8.353, 6.718, 13.064], [8.133, 8.177, 13.903], [0.012, 2.103, 7.789], [0.247, 6.291, 8.959], [4.516, 6.73, 7.235], [3.172, 1.799, 5.915], [5.078, 5.465, 5.17], [3.427, 1.845, 7.526], [6.796, 5.061, 14.348], [10.023, 3.704, 9.739], [3.462, 0.288, 5.359], [4.916, 3.97, 7.482], [0.919, 8.023, 16.226], [6.538, 10.123, 9.552], [9.313, 2.744, 8.657], [8.012, 2.167, 12.47], [0.502, 9.185, 8.097], [2.995, 2.49, 16.827], [4.282, 4.365, 22.071], [1.805, 2.61, 23.829], [4.614, 6.115, 23.883], [9.864, 2.608, 23.884], [1.806, 6.112, 23.83], [8.388, 2.406, 20.213], [2.576, 1.629, 14.982], [3.171, 9.612, 22.356], [7.054, 9.613, 23.828], [5.759, 7.861, 23.458], [0.508, 4.357, 23.459], [4.282, 0.863, 22.072], [1.754, 7.862, 21.87], [0.507, 7.858, 23.457], [4.102, 2.104, 12.441], [8.493, 6.213, 20.295], [0.51, 0.858, 23.459], [8.422, 9.611, 22.356], [3.346, 8.424, 15.037], [3.459, 6.155, 20.28], [9.534, 0.859, 22.071], [5.952, 1.007, 16.699], [7.004, 7.858, 21.87], [7.53, 1.169, 18.127], [1.805, 9.61, 23.829], [2.816, 3.755, 14.661], [7.056, 6.113, 23.83], [4.53, 6.288, 12.717], [1.155, 7.339, 19.232], [0.986, 4.84, 14.146], [1.526, 6.611, 13.341], [5.993, 3.133, 19.766], [3.029, 4.565, 16.621], [4.386, 4.412, 19.666], [3.171, 6.114, 22.356], [5.757, 0.861, 23.458], [4.613, 9.611, 23.883], [7.052, 2.61, 23.828], [7.081, 7.663, 19.756], [7.8, 4.414, 19.587], [9.865, 6.109, 23.881], [1.754, 4.361, 21.873], [7.918, 4.861, 17.645], [8.421, 2.608, 22.357], [8.422, 6.109, 22.356], [4.611, 2.614, 23.884], [10.074, 4.55, 19.137], [4.783, 4.57, 17.739], [3.11, 6.784, 17.187], [9.532, 4.357, 22.072], [2.316, 4.488, 18.591], [3.172, 2.613, 22.356], [7.004, 0.86, 21.872], [3.156, 2.769, 20.245], [5.756, 4.362, 23.46], [1.134, 3.563, 19.821], [7.002, 4.362, 21.873], [5.374, 8.413, 19.138], [1.754, 0.863, 21.871], [9.533, 7.86, 22.069], [3.585, 7.73, 18.969], [6.306, 7.025, 16.316], [6.216, 2.869, 16.104], [9.437, 0.466, 19.078], [7.878, 9.8, 20.117], [4.283, 7.863, 22.069], [9.864, 9.608, 23.883], [6.504, 1.208, 19.793], [8.181, 7.769, 18.02], [6.331, 4.819, 16.421], [2.703, 9.275, 20.165], [5.023, 7.364, 14.491], [2.6, 0.822, 18.255], [1.081, 5.162, 16.136], [9.716, 10.273, 17.35], [5.515, 0.465, 13.124], [6.117, 5.778, 19.667], [9.521, 1.608, 12.189], [4.939, 0.878, 18.424], [7.274, 1.504, 13.728], [2.774, 6.441, 11.476], [0.652, 1.745, 19.116], [4.672, 4.274, 13.469], [1.608, 0.482, 16.224], [10.438, 7.633, 12.166], [10.491, 9.774, 15.471], [10.298, 6.254, 17.755], [1.614, 1.941, 11.44], [0.051, 9.591, 20.184], [4.517, 5.371, 15.366], [0.749, 2.835, 13.775]]}, "structure_after_r2SCAN": {"cell_angstrom": [10.5, 10.5, 29.0], "elements": "Si Si O O O O Si Si O Si Si Si O O Si O O O O O Si Si Si O Si Si O O Si Si O Si O O O O O Si Si O O O O O O O O O O O Si O Si O O O Si O O O Si O O O O O O O O Si Si O O O O O O O O Hf Hf O Hf Hf O O Hf O O Hf Hf O O O Hf O O O O O O O Hf O O Hf Hf Hf Hf O O Hf Hf O O O Hf Hf O O O O O O Hf O O Hf Hf O O O O Hf O O Hf O O O Hf O Hf O Lu Y O O Lu O O O O Y O Y O Lu Lu Y O O O O", "tags": "01010001011101111101010101100000111011110001101110110101101000011001101012222211222222211221121212121111111222211221222111212212121221111122111111111111111111111111", "positions_angstrom": [[0.085, 1.847, 6.187], [0.793, 7.939, 9.203], [5.733, 1.923, 8.85], [2.796, 4.606, 11.739], [9.48, 2.924, 5.556], [9.494, 8.159, 6.127], [8.336, 3.964, 6.183], [1.222, 9.474, 20.044], [6.788, 7.422, 5.898], [2.963, 3.056, 11.291], [6.873, 1.294, 9.789], [2.738, 8.867, 16.023], [6.843, 3.628, 5.608], [7.769, 4.196, 12.515], [8.257, 5.563, 13.406], [4.516, 1.411, 14.896], [8.473, 5.829, 10.246], [1.14, 0.74, 13.407], [8.656, 5.58, 6.079], [9.572, 9.533, 13.211], [0.212, 9.227, 6.478], [10.024, 5.313, 10.19], [4.4, 2.756, 8.455], [0.144, 5.574, 11.652], [8.275, 7.118, 6.559], [8.273, 7.371, 9.775], [6.692, 10.444, 16.069], [4.267, 8.167, 5.116], [3.259, 9.254, 5.866], [3.869, 7.798, 8.234], [1.657, 8.867, 5.755], [5.261, 3.991, 5.869], [8.592, 8.68, 15.315], [9.622, 8.225, 10.119], [1.505, 8.402, 10.622], [4.216, 2.88, 5.244], [7.014, 7.927, 10.618], [5.757, 8.941, 10.53], [0.56, 1.97, 12.541], [3.631, 3.153, 9.801], [1.594, 2.156, 5.638], [10.28, 0.24, 5.991], [2.362, 7.375, 8.662], [4.688, 8.05, 9.611], [3.131, 9.948, 17.213], [8.092, 7.309, 8.179], [8.381, 1.562, 9.278], [4.931, 9.411, 11.823], [6.823, 9.258, 13.48], [3.715, 9.208, 7.437], [7.298, 8.976, 16.338], [9.608, 5.21, 14.151], [5.203, 6.975, 5.795], [6.869, 1.899, 11.338], [8.313, 3.641, 7.764], [8.562, 7.196, 12.926], [8.295, 8.681, 13.694], [0.012, 2.103, 7.789], [0.312, 6.291, 9.126], [4.516, 6.73, 7.235], [3.172, 1.799, 5.915], [5.078, 5.465, 5.17], [3.427, 1.845, 7.526], [6.882, 5.854, 14.191], [9.98, 3.749, 9.747], [3.462, 0.288, 5.359], [4.916, 3.97, 7.482], [1.117, 8.732, 15.852], [6.451, 10.239, 9.833], [9.313, 2.744, 8.657], [7.922, 2.54, 12.522], [0.502, 9.185, 8.097], [3.002, 3.186, 16.546], [4.227, 5.327, 21.812], [1.75, 3.572, 23.57], [4.559, 7.077, 23.624], [9.809, 3.57, 23.625], [1.75, 7.074, 23.571], [8.422, 3.308, 19.942], [2.64, 2.221, 14.721], [3.116, 10.574, 22.097], [6.999, 10.575, 23.569], [5.704, 8.823, 23.199], [0.452, 5.319, 23.2], [4.226, 1.825, 21.813], [1.699, 8.824, 21.611], [0.452, 8.82, 23.198], [3.976, 2.385, 12.414], [8.434, 7.15, 20.067], [0.455, 1.82, 23.2], [8.367, 10.573, 22.097], [3.589, 9.037, 14.681], [3.416, 6.996, 19.998], [9.479, 1.821, 21.812], [6.057, 1.846, 16.345], [6.949, 8.82, 21.612], [7.602, 2.064, 17.781], [1.75, 10.572, 23.57], [2.933, 4.282, 14.341], [7.001, 7.075, 23.571], [4.772, 6.476, 12.329], [1.287, 8.306, 18.965], [1.093, 5.212, 13.634], [1.796, 7.004, 12.99], [6.042, 3.999, 19.562], [3.045, 5.205, 16.242], [4.548, 5.322, 19.474], [3.115, 7.076, 22.097], [5.702, 1.823, 23.199], [4.558, 10.573, 23.624], [6.997, 3.572, 23.569], [7.047, 8.594, 19.493], [7.89, 5.314, 19.335], [9.81, 7.071, 23.622], [1.699, 5.323, 21.614], [7.794, 5.466, 17.397], [8.366, 3.57, 22.098], [8.366, 7.071, 22.097], [4.556, 3.576, 23.625], [10.022, 5.451, 18.924], [4.687, 5.313, 17.51], [3.084, 7.505, 16.948], [9.477, 5.319, 21.813], [1.943, 5.411, 18.099], [3.116, 3.575, 22.097], [6.949, 1.822, 21.613], [3.107, 3.803, 19.944], [5.701, 5.324, 23.2], [1.086, 4.389, 19.528], [6.946, 5.324, 21.614], [5.3, 9.356, 19.038], [1.699, 1.825, 21.612], [9.477, 8.822, 21.81], [3.571, 8.58, 18.713], [6.225, 7.799, 15.989], [5.99, 3.734, 15.596], [9.472, 1.331, 18.768], [7.875, 10.77, 19.858], [4.228, 8.825, 21.81], [9.809, 10.57, 23.624], [6.565, 2.069, 19.469], [7.975, 8.711, 17.764], [6.252, 5.645, 16.218], [2.703, 10.238, 19.873], [5.133, 7.849, 13.941], [2.649, 1.562, 17.949], [1.224, 5.827, 15.57], [9.761, 11.0, 17.124], [5.484, 0.674, 13.12], [6.101, 6.693, 19.332], [9.447, 2.047, 12.223], [5.03, 1.752, 18.089], [7.188, 1.872, 13.788], [3.009, 6.739, 11.168], [0.675, 2.592, 18.781], [4.924, 4.609, 13.385], [1.63, 1.156, 15.99], [10.625, 8.024, 12.126], [10.529, 10.414, 15.254], [11.008, 6.856, 17.421], [1.53, 2.257, 11.238], [0.044, 10.503, 19.956], [4.486, 6.066, 15.029], [0.904, 3.153, 13.599]]}, "run_times": ["melt and quench of 2 cells with the learned potential PET-MAD, 64 runs (164 atoms): 2,047 to 5,212 s each on 4 vCPUs (AMD EPYC, Intel Xeon).", "r²SCAN relaxation, 128 runs (164 atoms): 135 to 1,045 s each on 16 vCPUs (AMD EPYC, Intel Xeon).", "HSE06 single point, 4 runs (164 atoms): 810 to 1,024 s each on 16 vCPUs (Intel Xeon)."]}